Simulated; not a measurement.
{"formula": "Tl2SrF8", "space_group": "C2/m", "property": "relaxed structure and formation energy", "method": {"name": "r²SCAN", "program": "our DFT code", "known_error": "On oxides and halides in our tests, it missed measured formation enthalpies by 0.07 eV per atom and volumes by 1% on average. Its competing phases and elements may have used any of our builds. Put on one zero, their energies agreed within 0.13 meV per atom in nine of ten, but about one magnetic run in fifty ended in another state."}, "notes": ["A learned potential took the relaxation's first steps, and DFT finished it. No distortion of lower symmetry was looked for, except any that an order of spins or orbitals brings, so the crystal may be unstable against one.", "The values with spin–orbit coupling rest on a further run, with no atom moved. All the others leave it out. In our tests on six compounds, our DFT code and VASP differed by 0.01 eV per atom on average in the coupling's effect on the formation energy.", "The hull is built from a list of measured and predicted phases of these elements, in the same method. Most of those were relaxed by a learned potential and then loosely by DFT, which in a few left the potential's cell as it was.", "Without spin–orbit coupling, which lowers free atoms of Tl, Pb, Bi and Po, the cohesive energy is too high.", "A label such as F1 counts that element's sites, in the structure's order.", "The formation energy is relative to hcp Tl, fcc Sr (ferromagnetic in r²SCAN, unlike the real metal; the moments lower that metal by about 8 meV per Sr atom) and F₂ molecules.", "The gap of a halide in r²SCAN is typically 25 to 35% too narrow, by our tests."], "values": {"formation_energy_eV_per_atom": -2.643, "energy_above_hull_meV_per_atom": 0, "cohesive_energy_eV_per_atom": 3.82, "band_gap_eV": 2.96, "gap_is_direct": false, "least_direct_gap_eV": 2.97, "density_g_per_cm3": 7.53, "volume_Å3_per_atom": 13.0, "magnetic_order": "none", "formation_energy_with_spin_orbit_eV_per_atom": -2.617, "band_gap_with_spin_orbit_eV": 2.97, "least_direct_gap_with_spin_orbit_eV": 2.99, "dimensions_of_bonding": 3, "is_polar": false, "nearest_neighbours_Å": {"Tl–F": 2.24, "Sr–F": 2.52}, "neighbours": {"Tl": "8 F (2 at 2.24, 4 at 2.25 and 2 at 2.31 Å) [TlF₈ square antiprism]", "Sr": "12 F at 2.52 to 2.83 Å [SrF₁₂ cuboctahedron]", "F1": "2 Tl at 2.24 Å (139° apart) and 1 Sr at 2.52 Å", "F2": "2 Tl at 2.25 Å (106° apart) and 1 Sr at 2.56 Å", "F3": "2 Tl at 2.25 and 2.31 Å (109° apart) and 2 Sr at 2.77 and 2.83 Å"}, "shortest_distances_of_other_pairs_Å": {"Tl–Tl": 3.61, "Tl–Sr": 3.91}, "lowest_mixture_of_other_formulas": [{"formula": "TlSrF5", "space_group": "C2/c", "share_of_atoms": 0.636, "formation_energy_eV_per_atom": -3.003, "structure_is_by_analogy": true}, {"formula": "TlF3", "space_group": "Pnma", "share_of_atoms": 0.364, "formation_energy_eV_per_atom": -2.006, "structure_is_from": "the Materials Project"}], "energy_above_that_mixture_meV_per_atom": -2}, "structure": {"cell": {"a": 6.826, "b": 10.209, "c": 4.192, "beta": 101.75}, "sites": [["Tl", "4g", 0, 0.3233, 0], ["Sr", "2c", 0, 0, 0.5], ["F", "4h", 0, 0.2469, 0.5], ["F", "4i", 0.3801, 0, 0.7007], ["F", "8j", 0.188, 0.1333, 0.0714]], "relaxed_in": "r²SCAN", "before_relaxation": {"source": "a calculated one, made by putting other elements into a structure from the Materials Project or the Crystallography Open Database and relaxing it with the learned potential PET-OMat", "space_group": "C2/m", "cell": {"a": 6.935, "b": 10.357, "c": 4.292, "beta": 101.29}, "sites": [["Tl", "4g", 0, 0.3228, 0], ["Sr", "2c", 0, 0, 0.5], ["F", "4h", 0, 0.2461, 0.5], ["F", "4i", 0.3794, 0, 0.7045], ["F", "8j", 0.1872, 0.1336, 0.0718]]}}, "notes_on_the_results": {"notes": ["Through its 8 F, Tl shares faces with 2 Sr, edges with 3 Tl and 2 Sr, and corners with 2 Tl and 2 Sr. Through its 12 F, Sr shares faces with 4 Tl and 2 Sr, edges with 4 Tl, and corners with 4 Tl.", "Learned potentials relaxed some other structures of this formula and put them higher, and DFT didn't calculate them. The nearest is in space group I4/mmm, and is estimated to lie about 70 meV per atom higher.", "The relaxed crystal is itself among the listed phases, one built by analogy with a form of SrBi₂F₈.", "No moments survive from a start with parallel spins.", "The band gap is indirect, from a point near k = (0.42, 0, 0.28) to Γ. The least direct gap lies at Γ. Here k is in the reciprocal axes of the conventional cell."]}, "run_times": {"relaxation_and_ground_state": ["The learned potential PET-MAD, first guess at the structure, which DFT may not use (11 atoms): 15 s on 4 vCPUs (AMD EPYC).", "Our DFT code, r²SCAN single point, 3 runs (11 atoms): from 7 s (45 k-points) to 27 s (288 k-points) on 4 vCPUs (Intel Xeon), summing to 55 s.", "Our DFT code, r²SCAN relaxation (11 atoms, 80 k-points, 5 steps): 19 s on 4 vCPUs (Intel Xeon).", "Our DFT code, r²SCAN single point with band energies (11 atoms, 80 k-points, bands at 130 k-points): 4 s on 16 vCPUs (AMD EPYC).", "Our DFT code, r²SCAN single point with band energies, 2 runs (11 atoms, 80 k-points): 9 s (bands at 10 k-points) and 14 s (bands at 29 k-points) on 4 vCPUs (Intel Xeon).", "Our DFT code, r²SCAN+SOC single point with band energies (11 atoms, 45 k-points, bands at 12 k-points): 6 s on 16 vCPUs (AMD EPYC).", "Together these used 10 vCPU-minutes."]}}